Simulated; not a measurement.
{"formula": "Zn2CrO4", "space_group": "Imma", "property": "magnetic ordering temperature, exchange couplings and magnons", "method": {"name": "r²SCAN linear response, with a classical Monte Carlo", "program": "The DFT code and UppASD 6.0.2"}, "notes": ["The spins are turned slightly, with all the electrons free to relax, and the energy is mapped on E = −Σ J e·e over pairs of unit vectors, so a positive J favours parallel spins.", "The response leaves out the U with which the crystal was relaxed.", "The Curie–Weiss temperature is much rougher than an ordering temperature, and can have the wrong sign where couplings compete.", "A coupling's neighbours are the number of such pairs that an atom of its first site has, on average.", "The remaining notes are on the crystal's structure and ground state.", "r²SCAN+U can choose the wrong magnetic order, or give one to a crystal that really has none."], "caution": "Some of these results are doubtful; see the notes after them.", "structure": {"cell": {"a": 5.827, "b": 5.881, "c": 8.493}, "sites": [["Zn", "4c", 0.25, 0.25, 0.25], ["Zn", "4e", 0, 0.25, 0.6356], ["Cr", "4a", 0, 0, 0], ["O", "8h", 0, 0.0121, 0.223], ["O", "8i", 0.2236, 0.25, 0.999]], "relaxed_in": "r²SCAN+U (U = 1 eV on Cr)", "starting_structure": "a calculated one from the Alexandria database"}, "values": {"curie_temperature_K": 155, "mean_field_temperature_K": 189, "curie_weiss_temperature_K": 189, "model_keeps_the_order": true, "magnon_bandwidth_meV": 75, "spin_wave_stiffness_meV_Å2": 216, "exchange_stiffness_pJ_per_m": 2.4, "mean_spins_with_what_they_induce_μB": {"Cr": 2.0}, "chief_couplings": [{"pair": "Cr–Cr", "distance_Å": 2.94, "neighbours": 2, "J_meV": 5.26}, {"pair": "Cr–Cr", "distance_Å": 5.15, "neighbours": 4, "J_meV": 5.71}, {"pair": "Cr–Cr", "distance_Å": 5.83, "neighbours": 2, "J_meV": -0.96}, {"pair": "Cr–Cr", "distance_Å": 5.88, "neighbours": 2, "J_meV": 1.5}, {"pair": "Cr–Cr", "distance_Å": 5.93, "neighbours": 4, "J_meV": 2.12}, {"pair": "Cr–Cr", "distance_Å": 5.93, "neighbours": 4, "J_meV": 0.59}, {"pair": "Cr–Cr", "distance_Å": 7.82, "neighbours": 8, "J_meV": 0.11}]}, "ground_state": {"method": "r²SCAN+U", "program": "dft", "energy_above_hull_meV_per_atom": 64, "magnetic_order": "ferromagnetic"}, "notes_on_the_results": {"notes": ["An oxide or a halide without a gap is often a false metal, whose couplings can be far from the real crystal's.", "In this calculation it is a metal.", "All of one atom's couplings add up to: Cr +49.0 meV. The model fades them out between 12 and 24 Å, and each sum is of the faded ones, though the chief couplings are given whole.", "In the model this order is stable against every small turn, so no spiral, canting or other order lies lower.", "The magnons are from linear spin-wave theory without anisotropy. Their stiffness is the geometric mean of three principal values that run from 140 to 370 meV Å². The higher magnons would be broadened by the electrons' spin flips.", "The response is on a k-mesh of 600 points, with a smearing of 0.1 eV.", "A metal's distant couplings converge slowly. In our test on 142 metals of up to 16 atoms, by the force theorem, a k-mesh 1.5 times as fine, with the couplings faded out by 36 Å, changed the mean-field temperature by a median 1%. It changed those stiffnesses and magnon speeds that we would give as values by a median 3%, and one in ten by over 14%, and it reversed the order's stability against small turns in 9 of the metals.", "The remaining notes are on the crystal's structure and ground state.", "The crystal comes out as a metal with its U, which suits insulators: a U favours moments, and an order of charges or orbitals that would open a gap can be missed."]}, "run_times": {"this_property": ["r²SCAN single point (14 atoms, 5×5×5 k-mesh, spin-polarised, light settings): 27 s on 4 vCPUs (AMD EPYC).", "r²SCAN single point with exchange couplings (14 atoms, 600 k-points, spin-polarised): 14 min on 4 vCPUs (Intel Xeon).", "UppASD, classical Heisenberg Monte Carlo temperature scan with the model's ground state and spin waves (2 spins and 780 couplings per cell, supercells of some thousands of spins): 3.0 min on 2 vCPUs (Intel Xeon).", "Together these used 65 vCPU-minutes."]}}